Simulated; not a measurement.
{"formula": "Pd5Cu4Al", "space_group": "P4/mmm", "property": "electric field gradients and quadrupole couplings", "method": {"name": "r²SCAN", "program": "our DFT code", "known_error": "In our tests on 74 crystals, 83 quadrupole couplings of various elements lay typically 10% from the measured ones, and within 25% four times in five, though small ones can be far off."}, "notes": ["The gradients are for atoms at rest. Vzz is the tensor's principal value of largest size. A coupling is the size of eQVzz/h, for the isotope's tabulated quadrupole moment Q (Stone, IAEA, INDC(NDS)-0833, 2021). A site's number counts its element's sites in the structure's order."], "caution": "Some of these results are doubtful; see the notes after them.", "values": {"sites": {"Pd1": {"Vzz_1e21_V_per_m2": -0.3, "asymmetry": 0.0, "isotope": "105Pd", "quadrupole_coupling_size_MHz": 4.77, "highest_NQR_line_MHz": 1.43}, "Pd2": {"Vzz_1e21_V_per_m2": null}, "Pd3": {"Vzz_1e21_V_per_m2": -1.72, "asymmetry": 0.0, "isotope": "105Pd", "quadrupole_coupling_size_MHz": 27.4, "highest_NQR_line_MHz": 8.22}, "Cu1": {"Vzz_1e21_V_per_m2": 0.26, "asymmetry": 0.0, "Vzz_axis": "along c", "isotope": "63Cu", "quadrupole_coupling_size_MHz": 1.41, "highest_NQR_line_MHz": 0.703}, "Cu2": {"Vzz_1e21_V_per_m2": 0.91, "asymmetry": 0.0, "Vzz_axis": "along c", "isotope": "63Cu", "quadrupole_coupling_size_MHz": 4.86, "highest_NQR_line_MHz": 2.43}, "Al": {"Vzz_1e21_V_per_m2": 0.11, "asymmetry": 0.0, "isotope": "27Al", "quadrupole_coupling_size_MHz": 0.389, "highest_NQR_line_MHz": 0.117}}}, "structure": {"cell": {"a": 3.014, "c": 14.69}, "sites": [["Pd", "1a", 0, 0, 0], ["Pd", "2g", 0, 0, 0.1994], ["Pd", "2g", 0, 0, 0.4011], ["Cu", "2h", 0.5, 0.5, 0.0991], ["Cu", "2h", 0.5, 0.5, 0.2961], ["Al", "1d", 0.5, 0.5, 0.5]], "relaxed_in": "r²SCAN", "starting_structure": "a calculated one from the Alexandria database"}, "ground_state": {"method": "r²SCAN", "program": "our DFT code", "energy_above_hull_meV_per_atom": 33, "magnetic_order": "none"}, "notes_on_the_results": {"notes": ["In 10²¹ V/m², Vzz comes out as +0.16 (asymmetry 0.00) at Pd2. That isn't given as a value, since it changes much with the k-points.", "By Löwdin's projections, Cu1's d orbitals hold 9.77 electrons, and dxy + dx²−y² − (dxz + dyz)/2 − dz² is 0.00, with z along the axis of Vzz; Cu2's d orbitals hold 9.78 electrons, and dxy + dx²−y² − (dxz + dyz)/2 − dz² is +0.02, with z along the axis of Vzz. These counts move charge from anions to cations, so they compare only between sites with like neighbours, and to about 0.03 electron. A positive imbalance makes Vzz more positive, but uneven p orbitals, which aren't counted, often outweigh it.", "The gradient at Pd1 and Pd3 is what is left of large parts that cancel. In our repeats of gradients over 0.3 × 10²¹ V/m² that passed our other checks, our DFT code's and VASP's sizes differed by over a quarter at 3 of 36 sites of Pd and 12 of 55 of Pt.", "At Pd1, Pd3 and Al, a coarser mesh of k-points may change the gradient by up to a quarter, or by 0.04 × 10²¹ V/m² where it is small."]}, "run_times": {"this_property": ["Our DFT code, r²SCAN single point with electric field gradients (10 atoms, 2,888 k-points): 23 s on 16 vCPUs (AMD EPYC).", "Our DFT code, r²SCAN single point with electric field gradients (10 atoms, 1,350 k-points): 43 s on 4 vCPUs (AMD EPYC).", "Our DFT code, r²SCAN single point (10 atoms, 676 k-points): 33 s on 4 vCPUs (AMD EPYC).", "Together these used 11 vCPU-minutes."]}}